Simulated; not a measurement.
{"formula": "Sr2NiNbO6", "space_group": "C2/m", "property": "plasma frequency and Fermi velocity", "method": {"name": "r²SCAN+U (U = 2.4 eV on Ni)", "program": "The DFT code and BoltzTraP2 26.3.1", "known_error": "In our tests on 28 metals, its plasma frequencies missed the measured ones by 13% in the median and were mostly too high, most of all in the magnets Fe and FeSn, at 1.7 and 2.6 times the measured."}, "notes": ["BoltzTraP2 interpolated the bands from 476 irreducible k-points. The sums over the Fermi surface are at 300 K, without spin–orbit coupling. The plasma frequency is Drude's, unscreened. All electrons are taken to have one mean free path λ, which isn't calculated. Correlations that make electrons heavier are left out.", "These figures depend on the U, and this method can leave a real Mott insulator metallic.", "These are the figures of the magnetic order that is given, and can change much with that order.", "The remaining notes are on the crystal's structure and ground state.", "r²SCAN+U can choose the wrong magnetic order, or give one to a crystal that really has none."], "caution": "The crystal's structure or ground state is in some doubt; see the notes after the results.", "values": {"plasma_frequency_eV": 2.69, "rms_fermi_velocity_1e5_m_per_s": 4.95, "resistivity_times_mean_free_path_1e-16_ohm_m2": 34.5, "spin_polarisation_of_current_percent": 100}, "structure": {"cell": {"a": 9.603, "b": 5.55, "c": 5.568, "beta": 125.43}, "sites": [["Sr", "4i", 0.2503, 0, 0.7509], ["Ni", "2a", 0, 0, 0], ["Nb", "2d", 0, 0.5, 0.5], ["O", "4i", 0.2491, 0, 0.2801], ["O", "8j", 0.0157, 0.2497, 0.7658]], "relaxed_in": "r²SCAN+U (U = 2.4 eV on Ni)", "starting_structure": "a calculated one from the Alexandria database"}, "ground_state": {"method": "r²SCAN+U", "program": "dft", "energy_above_hull_meV_per_atom": 9, "magnetic_order": "ferromagnetic", "kind_of_order_is_decided_in_this_method": false}, "notes_on_the_results": {"notes": ["The resistivity times λ is 33.9 × 10⁻¹⁶ Ω m² at 3° from the normal to the bc plane and 34.9 across that direction, with a harmonic mean of 34.5.", "The mean plasma frequency is 2.69 eV for the majority spin and 0.00 eV for the minority spin, which add in squares. In these sums the two spins have 0.14 and 0.00 states per eV and atom. With one relaxation time, the current's spin polarisation is 100%, in favour of the majority spin.", "The remaining notes are on the crystal's structure and ground state.", "The crystal's relaxation began in space group P2_1/c with 20 atoms in the primitive cell, and ended within 0.03 Å of the higher symmetry of space group C2/m.", "The magnetic order is undecided, since the lowest states are too close to rank with confidence.", "The crystal comes out as a metal with its U, which suits insulators: a U favours moments, and an order of charges or orbitals that would open a gap can be missed."]}, "run_times": {"this_property": ["r²SCAN+U single point with band energies, 3 runs (10 atoms, 9×9×9 k-mesh, spin-polarised): from 24 s (bands at 164 k-points) to 35 s (bands at 320 k-points) on 16 vCPUs (AMD EPYC), summing to 87 s.", "BoltzTraP2, band interpolation and Boltzmann transport, 2 runs (10 atoms, 2 bands): 3 s (164 irreducible k-points) and 3 s (476 irreducible k-points) on 4 vCPUs (Intel Xeon).", "Together these used 24 vCPU-minutes."]}}